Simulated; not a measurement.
{"material": "amorphous SiO₂/largely crystalline HfO₂ with an oxide layer of 50% La and 50% Nb, at 10.9×10¹⁴ cations/cm²", "family": "thinner and thicker dipole layers between amorphous silica and largely crystalline hafnia", "design": {"dopant": "La", "codopant": "Nb", "share": 50, "cations": 12}, "added_cations_1e14_per_cm2": {"La": 5.44, "Nb": 5.44}, "method": "Learned potentials made this structure. NEP89 quenched the two films, and PET-MAD relaxed them, and then, with every mass set to 25 u, melted the middle of the stack at 5000 K, held it at 3200 K for 4.5 ps, cooled it to 1400 K in 9 ps and then to 100 K, and relaxed it. r²SCAN at 500 eV (PAW, Γ point, dipole correction) then relaxed it for up to 12 steps, towards 0.12 eV/Å. Atoms tagged 0 stayed where the potentials put them, and those tagged 2 moved as one body. The undoped stacks' and crystalline oxides' values were calculated beforehand in the DFT code, with the same PAW files. A threshold shift is the vacuum step of a blank, which is the same stack with a layer of HfO₂, less this stack's. The blank's layer has as many cations as this one. What HSE06 adds to the blank is taken from a blank with eight. No cell was tested for whether bonds still join the silica to the hafnia.", "check_against_measurements": "At this dose the method failed its check. With La, Al and Y, mean shifts from the blank were 0.37 V off, where predicting no shift gives 0.29, though the three came out in the measured order. From the stack with no layer, which wasn't the check's zero, they were 0.20 V off. The measured values were interpolated or scaled from other doses, and the other elements and quantities are unchecked at this one. Measured with La alone, in other stacks: −55 mV for each 10¹⁴/cm² (Suarez-Segovia et al., IEEE Electron Device Letters), and −0.35 V from a cap of unknown dose (Sato et al., VLSI Symposium 2008). No measured shift was compared for Nb.", "limits": "There is no silicon channel, gate metal or fixed charge, and the layer was put at the interface by hand. The potentials have no explicit long-range electrostatics. PET-MAD's energies favour large dipoles more than r²SCAN's do, so it probably exaggerates differences between layers. The slab's free faces can set its gap. The melt's height is fixed by an assumed volume for each oxide, which the added thickness mostly repeats.", "note": "This is one small glass. Its step scatters from glass to glass by 0.6 to 1.2 V, depending on the layer, so only the mean of many is a prediction. A state's shares are as the DFT code divides it among the atoms, and another division would give other shares.", "zero_of_the_shifts": "The blank only adds HfO₂ to HfO₂, which should shift nothing, yet its vacuum step lies 0.41 ± 0.05 V from that of the stack with no layer, for an unknown cause. So the zero of these shifts is unsure by about that much, and those from the blank were mostly more negative than the measured ones.", "threshold_shift_of_all_cells_V": {"mean": -0.447, "standard_error": 0.075, "cells": 128, "mean_from_the_stack_with_no_layer": -0.037}, "r2SCAN": {"vacuum_step_hafnia_less_silica_eV": -0.764, "slab_gap_eV": 3.383, "highest_filled_state_shares": {"Si": 0.0, "O": 0.96, "Hf": 0.04, "La": 0.0, "Nb": 0.0}, "lowest_empty_state_shares": {"Si": 0.0, "O": 0.32, "Hf": 0.08, "La": 0.01, "Nb": 0.6}, "threshold_shift_V": -1.207, "largest_force_left_eV_per_angstrom": 0.082, "dopants": {"La": {"effective_coordination_number": 5.55, "oxygen_bond_angstrom": 2.435, "share_of_its_oxygens_on_Si": 0.15, "share_of_its_oxygens_on_Hf": 0.35}, "Nb": {"effective_coordination_number": 4.56, "oxygen_bond_angstrom": 1.911, "share_of_its_oxygens_on_Si": 0.11, "share_of_its_oxygens_on_Hf": 0.39}}, "Si_O_Si_bridges": 45, "oxygens_on_one_Si": 6, "O_O_bonds": 0}, "structure_from_the_learned_potentials": {"cell_angstrom": [10.5, 10.5, 31.0], "elements": "Si O Si O O Si Si O Si O O O O Si O Si O O O O Si O Si O O Si Si Si O O O O Si O O Si O O O Si O O O Si O Si O O O O O O O Si Si O O O O O O O Si Si Si O Si O O Si O O O Hf O O O Hf Hf O Hf O O O O O O O O O O Hf O O O Hf O O O Hf O O O O O Hf O O O Hf O Hf O Hf Hf O Hf O O O O O Hf Hf O Hf Hf O O O Hf O Hf Hf O O Hf O O O Hf O Hf Hf O O La Nb La O O O O O Nb O La Nb O O O O O O O O O O O La O Nb O La O Nb La Nb O O", "tags": "000011000110111111111010000111101010110101001101010011001110000000001100122111212212122122211111112122112221221221221211122211112212211221222111111111111111111111111111111111111111", "positions_angstrom": [[4.75, 7.036, 8.628], [2.42, 5.132, 5.882], [0.911, 1.338, 6.147], [9.968, 1.146, 5.378], [8.012, 0.741, 11.937], [7.154, 5.528, 9.311], [4.015, 5.354, 6.26], [6.361, 6.863, 8.838], [9.177, 10.267, 5.811], [10.281, 8.151, 9.896], [5.294, 0.991, 11.894], [8.077, 5.046, 7.981], [4.486, 5.468, 12.32], [4.216, 0.303, 10.916], [8.203, 5.774, 10.52], [10.474, 8.277, 11.514], [3.199, 4.461, 10.198], [9.766, 7.03, 12.21], [4.533, 0.684, 9.376], [2.199, 8.747, 9.342], [1.798, 4.659, 9.416], [4.184, 5.686, 7.869], [2.564, 9.174, 10.851], [8.884, 2.545, 8.093], [4.571, 6.675, 5.472], [6.017, 2.934, 6.235], [1.333, 4.062, 6.476], [6.767, 1.647, 11.444], [10.064, 9.753, 12.006], [6.539, 5.287, 17.001], [4.178, 9.151, 11.208], [9.097, 10.41, 7.451], [0.358, 3.51, 11.927], [2.568, 8.235, 5.491], [2.558, 0.331, 11.043], [8.727, 3.839, 7.12], [7.612, 5.819, 13.216], [6.898, 1.456, 9.82], [7.56, 3.459, 6.03], [2.094, 3.343, 14.473], [10.188, 4.301, 6.483], [6.794, 3.075, 12.112], [1.618, 2.688, 5.641], [0.97, 7.788, 8.844], [1.35, 6.213, 9.103], [9.555, 0.698, 11.478], [4.386, 8.223, 7.568], [10.392, 1.954, 12.079], [6.209, 0.022, 7.487], [9.736, 0.739, 9.874], [0.701, 8.116, 7.309], [10.209, 9.089, 5.291], [0.727, 3.923, 10.405], [4.469, 5.332, 10.721], [6.171, 10.5, 5.857], [0.667, 1.459, 7.747], [9.61, 4.43, 12.369], [5.864, 4.746, 10.018], [4.158, 6.85, 10.115], [5.818, 1.536, 5.396], [7.659, 10.104, 5.281], [1.819, 3.884, 7.997], [4.148, 8.184, 5.945], [5.887, 1.155, 8.597], [1.2, 8.951, 6.005], [4.926, 4.071, 5.843], [9.696, 1.158, 8.337], [5.078, 9.391, 5.356], [1.56, 3.771, 12.992], [8.728, 5.756, 12.057], [1.77, 10.483, 6.017], [5.759, 2.565, 7.806], [9.821, 7.741, 21.81], [4.286, 2.5, 25.294], [0.285, 9.504, 23.706], [4.551, 0.976, 21.328], [4.381, 8.427, 16.754], [3.488, 9.55, 21.462], [6.951, 7.75, 24.192], [4.923, 5.999, 20.228], [4.288, 5.999, 25.293], [3.142, 0.751, 25.716], [9.798, 0.779, 21.778], [5.584, 7.749, 25.664], [4.995, 9.464, 19.889], [0.287, 6.002, 23.706], [5.536, 9.503, 23.708], [4.532, 7.839, 21.777], [0.332, 4.25, 25.661], [8.061, 2.5, 23.903], [8.064, 6.0, 23.901], [0.795, 4.345, 20.326], [6.106, 7.574, 18.334], [10.115, 6.014, 20.081], [2.027, 4.249, 22.114], [3.462, 6.051, 21.726], [1.45, 0.98, 18.311], [2.274, 9.395, 19.934], [8.392, 4.25, 25.714], [8.748, 6.002, 21.658], [5.533, 2.501, 23.707], [3.144, 7.751, 25.715], [10.216, 2.548, 20.089], [9.763, 4.262, 21.84], [0.282, 2.499, 23.703], [9.537, 2.499, 25.291], [3.141, 4.251, 25.719], [9.111, 1.926, 17.127], [5.583, 4.249, 25.664], [9.54, 9.499, 25.294], [7.328, 0.744, 22.073], [9.536, 5.999, 25.291], [0.335, 0.751, 25.663], [8.758, 2.511, 21.641], [1.7, 4.25, 24.19], [2.814, 9.501, 23.904], [6.005, 9.481, 17.452], [5.536, 6.0, 23.706], [2.063, 7.822, 22.049], [7.312, 7.677, 22.064], [2.364, 2.708, 20.109], [8.394, 0.752, 25.718], [4.288, 9.501, 25.293], [6.95, 0.75, 24.193], [10.238, 5.868, 16.224], [8.851, 9.507, 21.673], [6.094, 7.734, 20.407], [7.482, 9.445, 20.172], [2.811, 2.501, 23.905], [2.814, 5.999, 23.904], [3.328, 2.52, 21.814], [5.584, 0.752, 25.665], [1.7, 0.75, 24.189], [0.84, 7.702, 20.331], [2.129, 7.343, 15.668], [8.062, 9.501, 23.91], [1.702, 7.75, 24.19], [2.076, 0.74, 21.977], [8.393, 7.748, 25.718], [0.334, 7.752, 25.662], [6.95, 4.25, 24.19], [7.241, 4.225, 22.098], [6.284, 0.625, 20.312], [0.821, 0.79, 20.207], [6.296, 0.782, 18.29], [1.191, 4.46, 18.232], [3.628, 7.747, 14.007], [4.591, 0.905, 15.152], [5.821, 4.198, 13.773], [7.301, 2.577, 20.157], [3.575, 5.591, 17.558], [10.266, 9.518, 20.068], [4.567, 4.13, 21.732], [5.234, 6.468, 15.108], [9.524, 2.399, 15.458], [0.011, 9.773, 16.102], [2.047, 9.473, 17.289], [5.047, 6.492, 17.035], [3.72, 10.032, 14.202], [5.776, 2.493, 15.486], [2.294, 4.533, 15.547], [8.378, 3.832, 15.295], [8.737, 0.966, 14.564], [5.195, 3.508, 19.044], [3.462, 2.477, 14.348], [0.926, 2.428, 15.205], [2.171, 6.007, 20.278], [1.631, 8.278, 11.861], [6.139, 10.321, 15.583], [8.179, 6.367, 15.472], [8.735, 8.385, 14.372], [1.414, 6.014, 16.894], [7.848, 8.843, 16.9], [6.951, 2.945, 17.45], [1.18, 7.417, 18.2], [6.039, 4.394, 20.478], [2.821, 2.899, 17.808], [8.81, 9.746, 15.518], [3.769, 0.784, 16.783], [7.367, 5.82, 20.132]]}, "structure_after_r2SCAN": {"cell_angstrom": [10.5, 10.5, 31.0], "elements": "Si O Si O O Si Si O Si O O O O Si O Si O O O O Si O Si O O Si Si Si O O O O Si O O Si O O O Si O O O Si O Si O O O O O O O Si Si O O O O O O O Si Si Si O Si O O Si O O O Hf O O O Hf Hf O Hf O O O O O O O O O O Hf O O O Hf O O O Hf O O O O O Hf O O O Hf O Hf O Hf Hf O Hf O O O O O Hf Hf O Hf Hf O O O Hf O Hf Hf O O Hf O O O Hf O Hf Hf O O La Nb La O O O O O Nb O La Nb O O O O O O O O O O O La O Nb O La O Nb La Nb O O", "tags": "000011000110111111111010000111101010110101001101010011001110000000001100122111212212122122211111112122112221221221221211122211112212211221222111111111111111111111111111111111111111", "positions_angstrom": [[4.75, 7.036, 8.628], [2.42, 5.132, 5.882], [0.911, 1.338, 6.147], [9.968, 1.146, 5.378], [8.036, 0.626, 11.86], [7.164, 5.53, 9.308], [4.015, 5.354, 6.26], [6.361, 6.863, 8.838], [9.177, 10.267, 5.811], [10.284, 8.142, 9.892], [5.352, 0.954, 11.886], [8.077, 5.046, 7.981], [4.505, 5.474, 12.293], [4.244, 0.299, 10.916], [8.24, 5.774, 10.493], [10.529, 8.252, 11.505], [3.193, 4.451, 10.194], [9.857, 6.983, 12.191], [4.532, 0.724, 9.382], [2.193, 8.777, 9.305], [1.801, 4.666, 9.402], [4.184, 5.686, 7.869], [2.593, 9.178, 10.81], [8.884, 2.545, 8.093], [4.571, 6.675, 5.472], [6.017, 2.934, 6.235], [1.333, 4.062, 6.476], [6.826, 1.591, 11.408], [10.155, 9.736, 12.003], [6.64, 5.274, 16.868], [4.218, 9.137, 11.122], [9.097, 10.41, 7.451], [0.373, 3.488, 11.843], [2.568, 8.235, 5.491], [2.592, 0.321, 11.065], [8.727, 3.839, 7.12], [7.668, 5.83, 13.165], [6.934, 1.418, 9.785], [7.56, 3.459, 6.03], [2.197, 3.223, 14.25], [10.188, 4.301, 6.483], [6.896, 3.021, 12.054], [1.618, 2.688, 5.641], [0.97, 7.788, 8.844], [1.377, 6.224, 9.095], [9.592, 0.653, 11.456], [4.386, 8.223, 7.568], [10.4, 1.941, 12.026], [6.209, 0.022, 7.487], [9.772, 0.702, 9.856], [0.701, 8.116, 7.309], [10.209, 9.089, 5.291], [0.685, 3.924, 10.322], [4.471, 5.318, 10.698], [6.171, 10.5, 5.857], [0.667, 1.459, 7.747], [9.645, 4.401, 12.341], [5.872, 4.744, 10.01], [4.146, 6.839, 10.105], [5.818, 1.536, 5.396], [7.659, 10.104, 5.281], [1.819, 3.884, 7.997], [4.148, 8.184, 5.945], [5.887, 1.155, 8.597], [1.2, 8.951, 6.005], [4.926, 4.071, 5.843], [9.696, 1.158, 8.337], [5.078, 9.391, 5.356], [1.644, 3.753, 12.81], [8.784, 5.74, 12.022], [1.77, 10.483, 6.017], [5.759, 2.565, 7.806], [9.949, 7.718, 21.484], [4.427, 2.483, 24.987], [0.427, 9.487, 23.399], [4.658, 0.961, 21.053], [4.484, 8.372, 16.483], [3.577, 9.525, 21.141], [7.093, 7.733, 23.885], [5.021, 5.981, 19.954], [4.429, 5.982, 24.986], [3.284, 0.734, 25.409], [9.933, 0.752, 21.469], [5.726, 7.732, 25.357], [5.094, 9.454, 19.612], [0.429, 5.985, 23.399], [5.677, 9.486, 23.401], [4.633, 7.826, 21.502], [0.474, 4.233, 25.354], [8.203, 2.483, 23.596], [8.205, 5.983, 23.594], [0.904, 4.311, 20.012], [6.185, 7.564, 18.106], [10.212, 5.977, 19.755], [2.141, 4.23, 21.801], [3.547, 6.037, 21.42], [1.554, 0.936, 17.987], [2.37, 9.352, 19.605], [8.533, 4.233, 25.407], [8.866, 5.98, 21.339], [5.674, 2.484, 23.4], [3.285, 7.734, 25.408], [10.31, 2.52, 19.776], [9.882, 4.242, 21.537], [0.424, 2.482, 23.396], [9.678, 2.482, 24.984], [3.282, 4.234, 25.412], [9.204, 1.861, 16.851], [5.724, 4.232, 25.356], [9.681, 9.482, 24.987], [7.468, 0.74, 21.773], [9.678, 5.982, 24.984], [0.477, 0.734, 25.356], [8.886, 2.484, 21.336], [1.842, 4.233, 23.883], [2.955, 9.484, 23.597], [6.059, 9.464, 17.23], [5.677, 5.983, 23.399], [2.17, 7.806, 21.731], [7.452, 7.664, 21.771], [2.446, 2.653, 19.812], [8.535, 0.735, 25.411], [4.429, 9.484, 24.986], [7.092, 0.733, 23.886], [10.425, 5.663, 15.856], [8.972, 9.487, 21.352], [6.195, 7.72, 20.157], [7.571, 9.434, 19.884], [2.952, 2.484, 23.598], [2.956, 5.982, 23.597], [3.427, 2.495, 21.508], [5.725, 0.735, 25.358], [1.841, 0.733, 23.882], [0.943, 7.678, 20.003], [2.26, 7.223, 15.36], [8.204, 9.484, 23.603], [1.844, 7.733, 23.883], [2.19, 0.71, 21.671], [8.535, 7.73, 25.411], [0.476, 7.735, 25.355], [7.091, 4.233, 23.883], [7.357, 4.199, 21.795], [6.381, 0.619, 20.044], [0.933, 0.77, 19.883], [6.364, 0.775, 18.036], [1.315, 4.389, 17.942], [3.812, 7.625, 13.739], [4.684, 0.825, 14.886], [5.928, 4.179, 13.732], [7.406, 2.568, 19.867], [3.653, 5.554, 17.333], [10.36, 9.498, 19.737], [4.672, 4.11, 21.472], [5.389, 6.404, 14.924], [9.572, 2.416, 15.198], [-0.034, 9.677, 15.763], [2.041, 9.43, 16.906], [5.137, 6.465, 16.839], [3.848, 9.926, 13.969], [5.692, 2.515, 15.41], [2.525, 4.373, 15.338], [8.329, 3.805, 15.13], [8.79, 1.008, 14.301], [5.246, 3.44, 18.822], [3.506, 2.291, 14.037], [0.985, 2.37, 14.958], [2.27, 5.986, 19.965], [1.691, 8.236, 11.8], [6.319, 10.341, 15.343], [8.321, 6.381, 15.405], [8.548, 8.396, 14.137], [1.567, 5.919, 16.607], [7.902, 8.819, 16.712], [7.069, 2.917, 17.256], [1.249, 7.351, 17.862], [6.126, 4.37, 20.219], [3.008, 2.844, 17.52], [8.727, 9.766, 15.257], [3.867, 0.643, 16.506], [7.456, 5.802, 19.851]]}, "run_times": ["melt and quench of 2 cells with the learned potential PET-MAD, 64 runs (180 atoms): 2,250 to 5,180 s each on 4 vCPUs (AMD EPYC, Intel Xeon).", "r²SCAN relaxation, 128 runs (180 atoms): 137 to 967 s each on 16 vCPUs (AMD EPYC, Intel Xeon).", "HSE06 single point, 4 runs (180 atoms): 591 to 1,078 s each on 16 vCPUs (AMD EPYC, Intel Xeon)."]}